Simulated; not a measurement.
{"formula": "MgHg3Se4", "space_group": "P-43m", "property": "Pockels effect", "method": {"name": "r²SCAN perturbation theory for χ⁽²⁾, the Raman tensors and the Born charges, and r²SCAN+rVV10 finite displacements for the vibrations at Γ, in a clamped cell at 0 K and at low optical frequency", "program": "The DFT code, with our own scripts for combining those by Veithen, Gonze and Ghosez's formula", "known_error": "The error of these figures isn't known, since our tests against measurement counted no such run."}, "notes": ["A direction in square brackets is a lattice vector's.", "If spin–orbit coupling, which this response leaves out, makes the real gap narrower than r²SCAN's is without it, the electrons' response is probably larger, and if it closes or inverts the gap these values don't hold.", "The remaining notes are on the crystal's structure and ground state.", "The ground state's two gaps alone don't show whether spin–orbit coupling has inverted the bands."], "caution": "Some of these results are doubtful; see the notes after them.", "values": {"largest_r_pm_per_V": null, "largest_n3r_pm_per_V": null, "largest_n3r_over_the_permittivity_along_the_field_pm_per_V": null}, "structure": {"cell": {"a": 6.089}, "sites": [["Mg", "1a", 0, 0, 0], ["Hg", "3c", 0, 0.5, 0.5], ["Se", "4e", 0.2437, 0.2437, 0.2437]], "relaxed_in": "r²SCAN+rVV10", "starting_structure": "a calculated one, made by putting other elements into a structure from the Materials Project or the Crystallography Open Database and relaxing it with the learned potential PET-OMat"}, "ground_state": {"method": "r²SCAN+rVV10", "program": "dft", "energy_above_hull_meV_per_atom": 37, "magnetic_order": "none"}, "notes_on_the_results": {"notes": ["This run failed a check, so its figures are only in these notes, as calculated, and aren't given as values. In r²SCAN+rVV10 the gap is only 0.29 eV, under our limit of 0.3 eV, below which a response of third order may be far off. In r²SCAN+rVV10 the least direct gap is only 0.29 eV, under our limit of 0.7 eV, below which a response of third order depends strongly on the gap, and may not be converged. In r²SCAN+rVV10 the least direct gap is only 0.29 eV, under our limit of 0.3 eV, below which the response to a field may not be converged.", "The electrons' response keeps r²SCAN's own gap, which is about 0.3 eV on its k-mesh, though a mesh can miss the band edges. The cell is clamped, as above its acoustic resonances, so the part that a piezoelectric strain adds is left out.", "r in pm/V, with its electrons' and its ions' parts in brackets, and x, y and z along a, b and c: r₄₁ = −14.2 (−6.70, −7.49), and symmetry gives the rest.", "The largest coefficient for any polarisation of the light and direction of the field is 16.4 pm/V, for light polarised along [111] and a field along [111]. The clamped permittivity along that field is 19.3.", "Of that coefficient, taken as positive, the electrons give +7.74 pm/V and the ions +8.65. The ions' largest parts come from the vibrations at 31 cm⁻¹ (+7.77 pm/V, with its kinetic energy 62% on Hg and 29% on Se) and 116 cm⁻¹ (+1.92 pm/V, with 56% on Hg and 40% on Se).", "The electrons' refractive index n at low frequency is 3.092. A field E changes the refractive index n by −n³rE/2.", "The product n³r reaches 485 pm/V, for about the same light and field as r.", "The ratio of n³r to the clamped permittivity along the field reaches 25.1 pm/V, for about the same light and field as r.", "The remaining notes are on the crystal's structure and ground state.", "In r²SCAN+rVV10, a gap as narrow as this crystal's is often half the real one, or less."]}, "run_times": {"this_property": ["r²SCAN DFPT Raman tensors and χ⁽²⁾ with their ground state (8 atoms, 4×4×4 k-mesh, 9×9×9 k-mesh for the density and further k-points of its own for the field's response): 7.5 min on 16 vCPUs (AMD EPYC).", "r²SCAN+rVV10 finite-difference Γ-point phonons with their ground state, 2 runs (8 atoms): 59 s (256 k-points) and 2.2 min (686 k-points) on 16 vCPUs (AMD EPYC).", "r²SCAN DFPT permittivity and Born charges with their ground state (8 atoms, 256 k-points, further k-points of its own for the field's response): 1.9 min on 4 vCPUs (Intel Xeon 6975P-C).", "Together these used 3.0 vCPU-hours."]}}